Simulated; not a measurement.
{"subject": "A step of wet etching: the Si–O bond of Si(CH₃)₂–O in the ring Si(CH₃)₂O(SiH₂O)₃, attacked in water by HF, with 3 further water molecules", "context": "The cluster is a free molecule that stands for one site of a low-k organosilicate, with no lattice to hold it. The etchant is met in dilute HF. Clusters and etchants are crossed systematically, so this needn't be a workable etch, and one step's rate isn't a film's etch rate.", "cluster_smiles": "C[Si:1]1(C)O[SiH2]O[SiH2]O[SiH2][O:2]1", "etchant_smiles": "[FH:3]", "numbered_atoms": "1 is the centre, 2 leaves it, and 3 or an atom like it attacks. Protons on N, O, S and halogens are free to move, so the names are of the starting forms.", "total_charge": 0, "method": {"search": "A learned potential (OrbMol-v2), with a correction for the solvent that we fitted to DFT, searched at random for the complexes, intermediates and saddles, with protons passing directly or by way of the other molecules. It kept only paths on which the named etchant breaks the named bond, though a water may bind the centre too, and which leave the cluster's other bonds whole. So an attack by another of the molecules, on another bond or on a capping group may be faster. Most of that search ran on a quicker network that we taught to copy the potential, which then refined the lowest. All structures are closed shells, so no path by way of radicals, or of the solid's own electrons and holes, was searched.", "structures_and_vibrations": "B3LYP-D4 in PySCF, in a C-PCM continuum of water with SMD's radii (but at least 2 Å for metals), then converged the lowest candidates, followed each saddle downhill to both its ends by relaxations in short steps, and gave the vibrations, by differences of its forces. Its basis is def2-SVP on H to F, and def2-TZVP on heavier atoms without the main groups' f functions, with diffuse functions on N, chalcogens and halogens. Every structure, vibration and energy here is from DFT or beyond. ", "energies": "Final energies are single points by PySCF, in the def2-TZVPD basis with density fitting, in SMD's continuum of water at 25 °C, with SMD18's radii for Br and I and at least 2 Å for each metal. Elements past Kr have def2's scalar-relativistic core potentials, and there is no other relativity, no spin–orbit coupling and no counterpoise correction. The second continuum is C-PCM, with 1.2 times the van der Waals radii (1.32 Å for H, and at least 2.4 Å for metals) and no surface tensions. The values in a vacuum are on the same structures. There most ions with two or more negative charges don't bind their last electrons, which only the basis holds in. CCSD(T) is a composite estimate of its basis limit in a vacuum, with ωB97M-V's solvation energy added: Hartree–Fock in quadruple zeta, MP2's correlation extrapolated from triple and quadruple zeta (both by PySCF), and Psi4's DLPNO-CCSD(T) less its local MP2 in triple zeta, with its normal cut-offs, but for a tight one on pairs and looser ones on triples. The bases are jun-cc-pV(n+d)Z for H, B to F and Al to Cl, cc-pwCVnZ for the d block, and aug-cc-pwCVnZ less its highest diffuse shell for the heavier p block, with core potentials from Cu on. The d block's outer cores and the heavier p block's d shells are correlated, and other cores are frozen. On 14 small reactions of ours, the local approximation was 0.014 eV (0.6% of their mean size) from canonical CCSD(T) on average, and at most 0.04 eV (3%), and bound every complex a little too weakly.", "charges_and_bond_orders": "Charges, Wiberg's bond orders (both in intrinsic atomic orbitals) and frontier levels are ωB97M-V's in SMD. Atoms are numbered by their lines in that point's own structure, and angles are in degrees.", "free_energies": "A free energy adds to each method's energy the zero-point and thermal terms of a rigid rotor and harmonic oscillator, with Grimme's free-rotor entropy for soft modes, at 1 mol/L. Each state is the lowest arrangement that was found for it, with no symmetry number or entropy of conformers, so values are for one bond. Changes of conformer and of hydrogen bonds, the moves of protons away from an intermediate's centre or within the reactants' and products' complexes, and a metal's uptake of water are all taken to be fast.", "barriers_and_rates": "The barrier is the largest rise in free energy along the path, from the separate reactants, their complex, or any intermediate that is reached before that rise's top. B3LYP-D4, with estimated thermal terms, judges which minima off the path are so reached. But where such a minimum seemed deep enough to raise the barrier, and its way in lay within about 30 kJ/mol of that top, ωB97M-V at 25 °C settles it for all methods. Every method's barrier is along the path that is lowest by ωB97M-V, which needn't be its own lowest. Rates are Eyring's, with no tunnelling or recrossing. The continuum is that of pure water at 25 °C at every temperature, which is a rough stand-in for a hot or concentrated bath, and its own entropy is counted in the energy. Bringing molecules together costs a gas's entropy here, so a barrier from the separate reactants probably grows too fast with temperature, by roughly 15 kJ/mol in 100 K, and these rates give no reliable activation energy."}, "known_errors": "These calculations missed their check against measurements, in every method. On 31 measured rates of molecules in water, ωB97M-V's barriers are 13 kJ/mol (17%) off on average, which is over a hundredfold in rate. It orders 49 of 53 clearly different pairs of molecules' rates rightly, but its differences are about as far off as the measured ones are large. Against 19 etch rates of Si, Ge and their compounds, each taken as one site's barrier, it's 27 kJ/mol (30%) off, and orders only 16 of 21 clear pairs rightly, so it doesn't predict selectivities. Its 22 activation energies are 30 kJ/mol (51%) too low on average. No molecule tested an oxidation, fluoride's attack on Si, or any bond of Si or Ge but Si–O, and nothing tested HfO₂, ZrO₂, a low-k film or any III–V compound but AlN. For Si–O bonds, ωB97M-V's barriers are 13 kJ/mol (19%) too high on average for four methylsiloxanes with H₃O⁺ and OH⁻, but 30 (30%) too low against six etch rates of silica. In our own tests, three new searches in place of the one, with an earlier and less thorough way of following them up, moved 102 barriers by 4 kJ/mol (6%) on average, 13 of them by over 10, and by at most 26. Converging and vibrating the structures again in a triple-zeta basis on every atom moved 21 smaller cases' barriers by 1.2 kJ/mol (1.4%) on average, and by at most 4. The forces leave out the grid's response. Adding it, on a finer grid, moved 34 structures' free energies by 0.3 kJ/mol on average (0.4% of a typical barrier), and by at most 3.", "separate_reactants": {"about": "The zero of every level is the cluster alone at 1 mol/L, and the etchant together with its waters at 1 mol/L, each in the continuum.", "cluster": {"centre": "Si2", "centre's_charge": 1.72, "centre's_neighbours": [{"atoms": "Si2–O10", "group": "O(Si), which leaves", "length_ang": 1.656, "bond_order": 0.71, "charge": -1.01, "hydrogen_bonds_accepted": 0}, {"atoms": "Si2–C1", "group": "CH₃", "length_ang": 1.853, "bond_order": 0.81, "charge": -0.93, "angle_from_the_leaving_atom": 109}, {"atoms": "Si2–C3", "group": "CH₃", "length_ang": 1.846, "bond_order": 0.83, "charge": -0.92, "angle_from_the_leaving_atom": 108}, {"atoms": "Si2–O4", "group": "O(Si)", "length_ang": 1.657, "bond_order": 0.71, "charge": -1.01, "hydrogen_bonds_accepted": 0, "angle_from_the_leaving_atom": 107}], "highest_filled_eV": -10.355, "lowest_empty_eV": 0.922}, "etchant_with_its_waters": {"molecules": "HF + 3 H₂O", "highest_filled_eV": -11.694}}, "mechanism": "associative: the centre takes a new group, and the bond breaks afterwards", "lowest_path_found": [{"point": "the reactants' complex", "molecules": "Si₄C₂H₁₂O₄ + HF + 3 H₂O", "free_energy_at_25_C_kJ_per_mol": {"ωB97M-V": 33.7, "PBE0-D3(BJ)": 30.2, "r²SCAN-D4": 30.4, "LC-ωPBE-D3(BJ)": 32.9, "ωB97M-V in C-PCM": 39.8}, "energy_without_thermal_terms_by_ωB97M-V_kJ_per_mol": -29.7, "centre": "Si2", "centre's_charge": 1.71, "centre's_neighbours": [{"atoms": "Si2–O10", "group": "O(Si), which leaves", "length_ang": 1.652, "bond_order": 0.71, "charge": -1.0, "hydrogen_bonds_accepted": 0}, {"atoms": "Si2–C1", "group": "CH₃", "length_ang": 1.849, "bond_order": 0.82, "charge": -0.93, "angle_from_the_leaving_atom": 109}, {"atoms": "Si2–C3", "group": "CH₃", "length_ang": 1.844, "bond_order": 0.84, "charge": -0.92, "angle_from_the_leaving_atom": 109}, {"atoms": "Si2–O4", "group": "O(Si)", "length_ang": 1.674, "bond_order": 0.68, "charge": -0.99, "hydrogen_bonds_accepted": 1, "angle_from_the_leaving_atom": 106}]}, {"point": "saddle 1", "what": "Between the two ends of its descents, Si2–F11 forms, H27 moves from F11 to O13 and H31 moves from O13 to O12.", "unstable_mode_per_cm": "579i", "that_mode_mostly_changes": ["O12–H31", "O13–H31"], "free_energy_at_25_C_kJ_per_mol": {"ωB97M-V": 93.7, "PBE0-D3(BJ)": 96.2, "r²SCAN-D4": 87.4, "LC-ωPBE-D3(BJ)": 96.5, "ωB97M-V in C-PCM": 105.5}, "energy_without_thermal_terms_by_ωB97M-V_kJ_per_mol": 30.3, "note": "By ωB97M-V, with the thermal terms, it lies under a neighbouring minimum, and so is no barrier from that side.", "centre": "Si2", "centre's_charge": 1.67, "centre's_neighbours": [{"atoms": "Si2–O10", "group": "O(Si), which leaves", "length_ang": 1.716, "bond_order": 0.63, "charge": -0.98, "hydrogen_bonds_accepted": 1}, {"atoms": "Si2–C1", "group": "CH₃", "length_ang": 1.875, "bond_order": 0.82, "charge": -0.89, "angle_from_the_leaving_atom": 118}, {"atoms": "Si2–C3", "group": "CH₃", "length_ang": 1.869, "bond_order": 0.82, "charge": -0.9, "angle_from_the_leaving_atom": 116}, {"atoms": "Si2–O4", "group": "O(Si)", "length_ang": 1.776, "bond_order": 0.54, "charge": -1.02, "hydrogen_bonds_accepted": 0, "angle_from_the_leaving_atom": 92}, {"atoms": "Si2–F11", "group": "F", "length_ang": 1.978, "bond_order": 0.31, "charge": -0.64, "hydrogen_bonds_accepted": 1, "angle_from_the_leaving_atom": 83}], "other_changing_bonds": [{"atoms": "F11–H27", "length_ang": 1.457, "bond_order": 0.18}, {"atoms": "O12–H31", "length_ang": 1.238, "bond_order": 0.39}, {"atoms": "O13–H27", "length_ang": 1.031, "bond_order": 0.65}, {"atoms": "O13–H31", "length_ang": 1.184, "bond_order": 0.45}]}, {"point": "intermediate 1", "what": "an adduct", "molecules": "Si₄C₂H₁₂O₄F⁻ + H₃O⁺ + 2 H₂O", "free_energy_at_25_C_kJ_per_mol": {"ωB97M-V": 95.3, "PBE0-D3(BJ)": 99.0, "r²SCAN-D4": 92.2, "LC-ωPBE-D3(BJ)": 99.2, "ωB97M-V in C-PCM": 108.5}, "energy_without_thermal_terms_by_ωB97M-V_kJ_per_mol": 22.7, "centre": "Si2", "centre's_charge": 1.67, "centre's_neighbours": [{"atoms": "Si2–O10", "group": "O(Si), which leaves", "length_ang": 1.736, "bond_order": 0.61, "charge": -0.97, "hydrogen_bonds_accepted": 1}, {"atoms": "Si2–C1", "group": "CH₃", "length_ang": 1.88, "bond_order": 0.81, "charge": -0.89, "angle_from_the_leaving_atom": 118}, {"atoms": "Si2–C3", "group": "CH₃", "length_ang": 1.873, "bond_order": 0.81, "charge": -0.9, "angle_from_the_leaving_atom": 117}, {"atoms": "Si2–O4", "group": "O(Si)", "length_ang": 1.801, "bond_order": 0.51, "charge": -1.03, "hydrogen_bonds_accepted": 0, "angle_from_the_leaving_atom": 90}, {"atoms": "Si2–F11", "group": "F", "length_ang": 1.866, "bond_order": 0.37, "charge": -0.65, "hydrogen_bonds_accepted": 1, "angle_from_the_leaving_atom": 85}]}, {"point": "saddle 2", "what": "Between the two ends of its descents, Si2–O10 breaks, H28 moves from O12 to O14 and H33 moves from O14 to O10.", "unstable_mode_per_cm": "468i", "that_mode_mostly_changes": ["O14–H28", "O12–H28"], "free_energy_at_25_C_kJ_per_mol": {"ωB97M-V": 88.4, "PBE0-D3(BJ)": 90.0, "r²SCAN-D4": 82.0, "LC-ωPBE-D3(BJ)": 88.5, "ωB97M-V in C-PCM": 101.0}, "energy_without_thermal_terms_by_ωB97M-V_kJ_per_mol": 27.8, "note": "By ωB97M-V, with the thermal terms, it lies under a neighbouring minimum, and so is no barrier from that side.", "centre": "Si2", "centre's_charge": 1.69, "centre's_neighbours": [{"atoms": "Si2–O10", "group": "O(Si), which leaves", "length_ang": 1.928, "bond_order": 0.4, "charge": -1.0, "hydrogen_bonds_accepted": 1}, {"atoms": "Si2–C1", "group": "CH₃", "length_ang": 1.877, "bond_order": 0.81, "charge": -0.89, "angle_from_the_leaving_atom": 89}, {"atoms": "Si2–C3", "group": "CH₃", "length_ang": 1.879, "bond_order": 0.8, "charge": -0.89, "angle_from_the_leaving_atom": 94}, {"atoms": "Si2–O4", "group": "O(Si)", "length_ang": 1.714, "bond_order": 0.64, "charge": -0.98, "hydrogen_bonds_accepted": 1, "angle_from_the_leaving_atom": 86}, {"atoms": "Si2–F11", "group": "F", "length_ang": 1.758, "bond_order": 0.46, "charge": -0.68, "hydrogen_bonds_accepted": 0, "angle_from_the_leaving_atom": 172}], "other_changing_bonds": [{"atoms": "O10–H33", "length_ang": 1.567, "bond_order": 0.16}, {"atoms": "O12–H28", "length_ang": 1.18, "bond_order": 0.45}, {"atoms": "O14–H28", "length_ang": 1.238, "bond_order": 0.39}, {"atoms": "O14–H33", "length_ang": 1.022, "bond_order": 0.67}]}, {"point": "the products' complex", "molecules": "Si₄C₂H₁₃O₄F + 3 H₂O", "free_energy_at_25_C_kJ_per_mol": {"ωB97M-V": 20.0, "PBE0-D3(BJ)": 19.8, "r²SCAN-D4": 20.1, "LC-ωPBE-D3(BJ)": 22.7, "ωB97M-V in C-PCM": 26.9}, "energy_without_thermal_terms_by_ωB97M-V_kJ_per_mol": -40.0, "centre": "Si2", "centre's_charge": 1.78, "centre's_neighbours": [{"atoms": "Si2–O10", "group": "OH(Si), which leaves", "length_ang": 4.839, "bond_order": 0, "charge": -0.91, "hydrogen_bonds_accepted": 1}, {"atoms": "Si2–C1", "group": "CH₃", "length_ang": 1.844, "bond_order": 0.83, "charge": -0.94}, {"atoms": "Si2–C3", "group": "CH₃", "length_ang": 1.841, "bond_order": 0.84, "charge": -0.93}, {"atoms": "Si2–O4", "group": "O(Si)", "length_ang": 1.656, "bond_order": 0.71, "charge": -1.0, "hydrogen_bonds_accepted": 1}, {"atoms": "Si2–F11", "group": "F", "length_ang": 1.634, "bond_order": 0.62, "charge": -0.59, "hydrogen_bonds_accepted": 0}]}], "barrier": {"at_25_C_kJ_per_mol": {"ωB97M-V": 95.3, "PBE0-D3(BJ)": 99.0, "r²SCAN-D4": 92.2, "LC-ωPBE-D3(BJ)": 99.2, "ωB97M-V in C-PCM": 108.5}, "range_over_the_methods_kJ_per_mol": 16.3, "that_range_as_percent_of_ωB97M-V's_barrier": 17, "by_ωB97M-V_it_runs": "from the separate reactants to intermediate 1", "its_parts_by_ωB97M-V_kJ_per_mol": {"energy_in_a_vacuum": 41.3, "the_continuum": -18.6, "zero_point_energy": 14.8, "thermal_enthalpy": -2.2, "minus_T_times_entropy": 60.0}, "the_same_rise_by_the_structures'_B3LYP-D4_kJ_per_mol": 103.2}, "rates": [{"celsius": 25, "barrier_by_ωB97M-V_kJ_per_mol": 95.3, "log10_of_the_rate_per_second_with_1_mol_per_L_of_etchant": {"ωB97M-V": -3.9, "PBE0-D3(BJ)": -4.5, "r²SCAN-D4": -3.4, "LC-ωPBE-D3(BJ)": -4.6, "ωB97M-V in C-PCM": -6.2}, "log10_of_the_dilute_rate_constant_from_the_separate_reactants_by_ωB97M-V_L_per_mol_s": -3.9}, {"celsius": 80, "barrier_by_ωB97M-V_kJ_per_mol": 106.3, "log10_of_the_rate_per_second_with_1_mol_per_L_of_etchant": {"ωB97M-V": -2.9, "PBE0-D3(BJ)": -3.4, "r²SCAN-D4": -2.4, "LC-ωPBE-D3(BJ)": -3.4, "ωB97M-V in C-PCM": -4.8}}], "net_reaction": {"about": "That bond's reaction with the neutral reagent, between separate molecules in the continuum with no explicit water, each at 1 mol/L but for water, which is pure. Against eight measured equilibria, ωB97M-V's net reactions are 28 kJ/mol (109%) too favourable for the four in which HF replaces a borate's OH, and 6 (47%) off on average for the rest. Against the NBS tables (Wagman et al., J. Phys. Chem. Ref. Data 11, Suppl. 2, 1982), ωB97M-V in SMD hydrates a lone HF 14 kJ/mol (43%) too weakly, and a water 4 kJ/mol (16%) too strongly, which by itself makes the side with HF too high.", "smiles": "C[Si]1(C)O[SiH2]O[SiH2]O[SiH2]O1 + F >> C[Si](C)(F)O[SiH2]O[SiH2]O[SiH2]O", "free_energy_at_25_C_kJ_per_mol": {"ωB97M-V": -7.5, "PBE0-D3(BJ)": -6.8, "r²SCAN-D4": -11.8, "LC-ωPBE-D3(BJ)": -4.1, "CCSD(T)": -3.7, "ωB97M-V in C-PCM": -3.7}, "energy_without_thermal_terms_by_ωB97M-V_kJ_per_mol": -43.8}, "starts_in_the_search": 10192, "series": ["Si(CH₃)₂ in a ring of O and SiH₂, in which what changes is the ring's size", "Si(CH₃)₂–O in the ring Si(CH₃)₂O(SiH₂O)₃ with each etchant"], "structures_ang": {"the separate cluster": ["C -0.866 -1.973 -0.118", "Si -0.505 -0.448 -1.106", "C -1.063 -0.517 -2.865", "O -1.227 0.854 -0.381", "Si -1.560 1.551 1.056", "O -0.365 1.235 2.134", "Si 1.224 1.151 2.512", "O 2.022 0.245 1.409", "Si 2.450 -0.080 -0.141", "O 1.127 -0.163 -1.091", "H -1.951 -2.168 -0.083", "H -0.503 -1.863 0.917", "H -0.373 -2.853 -0.563", "H -0.570 -1.349 -3.394", "H -0.822 0.420 -3.391", "H -2.153 -0.674 -2.918", "H -2.810 0.995 1.613", "H -1.660 3.010 0.847", "H 1.346 0.486 3.823", "H 1.794 2.516 2.526", "H 3.317 1.004 -0.649", "H 3.150 -1.380 -0.139"], "the reactants' complex": ["C 0.177 1.716 2.981", "Si 0.820 1.269 1.306", "C 2.248 2.273 0.711", "O -0.416 1.428 0.189", "Si -2.052 1.246 0.152", "O -2.441 -0.291 0.567", "Si -2.154 -1.898 0.458", "O -0.530 -2.179 0.522", "Si 0.783 -1.871 1.480", "O 1.255 -0.325 1.291", "F 2.391 -0.612 -2.113", "O 0.461 -2.644 -2.200", "O -1.165 -0.743 -3.369", "O 0.640 1.014 -2.418", "H 0.970 1.602 3.738", "H -0.173 2.761 3.003", "H -0.664 1.063 3.269", "H 1.979 3.341 0.670", "H 3.106 2.160 1.393", "H 2.561 1.954 -0.295", "H -2.687 2.145 1.133", "H -2.487 1.519 -1.230", "H -2.627 -2.413 -0.840", "H -2.814 -2.550 1.605", "H 0.404 -2.118 2.888", "H 1.869 -2.755 1.023", "H -0.091 0.460 -2.811", "H 0.133 -2.657 -1.283", "H 1.239 -2.050 -2.166", "H -0.684 -1.511 -2.973", "H -2.024 -0.719 -2.920", "H 1.664 0.111 -2.228", "H 0.305 1.272 -1.533"], "saddle 1": ["C -2.010 0.669 -0.655", "Si -0.247 1.279 -0.852", "C 0.232 2.713 -1.950", "O 0.248 -0.006 -1.973", "Si 0.038 -1.592 -2.155", "O 0.504 -2.420 -0.777", "Si 1.955 -2.642 -0.024", "O 2.713 -1.201 0.139", "Si 2.502 0.429 0.200", "O 0.910 0.794 0.319", "F -0.701 2.648 0.502", "O -0.358 -0.263 2.480", "O -1.695 1.743 2.587", "O -1.472 -2.397 1.327", "H -2.688 1.422 -0.233", "H -2.030 -0.211 0.007", "H -2.405 0.347 -1.631", "H -0.632 3.381 -2.098", "H 1.021 3.315 -1.470", "H 0.594 2.383 -2.934", "H -1.374 -1.973 -2.369", "H 0.890 -2.070 -3.268", "H 1.671 -3.222 1.302", "H 2.817 -3.519 -0.841", "H 3.178 0.907 1.423", "H 3.091 1.031 -1.013", "H -1.315 2.203 1.747", "H -0.841 -1.066 2.126", "H 0.204 0.044 1.723", "H -1.440 2.282 3.355", "H -1.100 0.719 2.615", "H -0.875 -2.508 0.558", "H -1.386 -3.221 1.832"], "intermediate 1": ["C 1.148 1.325 -1.354", "Si 1.457 -0.311 -0.480", "C 2.874 -1.465 -0.888", "O 0.249 -1.204 -1.472", "Si -1.211 -0.984 -2.102", "O -2.339 -0.645 -0.906", "Si -2.932 -1.542 0.346", "O -1.688 -2.170 1.204", "Si -0.076 -2.081 1.510", "O 0.544 -0.667 0.953", "F 2.602 0.586 0.689", "O -0.504 1.528 1.908", "O 1.691 2.790 1.771", "O -2.228 2.037 0.078", "H 0.193 1.758 -1.014", "H 1.936 2.068 -1.169", "H 1.060 1.168 -2.440", "H 3.724 -0.886 -1.285", "H 3.233 -1.963 0.028", "H 2.602 -2.237 -1.622", "H -1.653 -2.231 -2.772", "H -1.293 0.165 -3.031", "H -3.724 -0.633 1.195", "H -3.740 -2.663 -0.176", "H 0.601 -3.229 0.877", "H 0.081 -2.103 2.978", "H 2.147 2.019 1.335", "H -1.203 1.794 1.203", "H -0.120 0.645 1.593", "H 1.721 3.512 1.124", "H 0.305 2.173 1.868", "H -3.105 2.277 0.417", "H -2.349 1.169 -0.364"], "saddle 2": ["C -1.445 1.940 0.506", "Si -1.240 0.314 -0.408", "C -1.544 0.168 -2.256", "O -0.707 -1.087 0.422", "Si 0.546 -2.120 0.237", "O 0.822 -2.453 -1.348", "Si 1.542 -2.004 -2.749", "O 1.863 -0.400 -2.743", "Si 1.647 0.980 -1.854", "O 0.631 0.726 -0.622", "F -2.881 -0.195 -0.036", "O 0.280 0.744 3.601", "O -1.600 -0.933 2.999", "O 1.700 1.174 1.693", "H -1.011 2.762 -0.085", "H -2.499 2.173 0.718", "H -0.902 1.917 1.463", "H -2.581 0.454 -2.489", "H -0.879 0.778 -2.883", "H -1.427 -0.884 -2.567", "H 0.155 -3.388 0.888", "H 1.790 -1.598 0.841", "H 0.618 -2.315 -3.858", "H 2.817 -2.738 -2.896", "H 1.168 2.017 -2.799", "H 2.970 1.370 -1.310", "H -1.426 -1.063 2.035", "H 0.949 0.938 2.648", "H -0.118 1.588 3.875", "H -0.489 0.110 3.381", "H -2.490 -0.551 3.052", "H 2.474 0.591 1.755", "H 1.267 0.985 0.786"], "the products' complex": ["C 3.207 0.236 0.461", "Si 2.207 1.511 -0.418", "C 2.042 1.311 -2.241", "O 0.698 1.639 0.251", "Si -0.069 1.620 1.709", "O -0.495 0.087 2.085", "Si -0.068 -1.493 2.156", "O 0.415 -2.014 0.685", "Si 0.054 -2.451 -0.856", "O -1.294 -1.683 -1.393", "F 2.913 2.958 -0.137", "O -1.475 1.091 -1.613", "O -3.694 0.986 0.006", "O -3.512 -1.732 0.051", "H 4.242 0.228 0.081", "H 2.774 -0.763 0.303", "H 3.237 0.433 1.545", "H 1.460 2.138 -2.678", "H 3.036 1.291 -2.715", "H 1.530 0.364 -2.475", "H -1.301 2.418 1.584", "H 0.844 2.146 2.746", "H -1.260 -2.245 2.596", "H 1.069 -1.656 3.083", "H -0.133 -3.919 -0.874", "H 1.162 -2.028 -1.733", "H -0.711 1.421 -1.107", "H -2.887 1.128 -0.551", "H -1.348 0.115 -1.622", "H -3.635 -0.752 0.148", "H -3.514 1.453 0.836", "H -3.352 -2.063 0.948", "H -2.142 -1.776 -0.861"]}, "run_times": ["search by a learned potential (OrbMol-v2) plus a model of solvation (33 atoms): 835 s on 32 vCPUs (AMD EPYC).", "convergence of saddles, with the descents to their ends, by B3LYP-D4 in C-PCM water, in PySCF, 2 runs (33 atoms): 810 to 947 s each on 16 vCPUs (AMD EPYC, Intel Xeon).", "relaxation of the lowest candidates by B3LYP-D4 in C-PCM water, in PySCF, 3 runs (33 atoms): 535 to 1,237 s each on 16 vCPUs (AMD EPYC).", "vibrations by B3LYP-D4 in C-PCM water, in PySCF, 5 runs (33 atoms): 880 to 2,199 s each on 32 vCPUs (AMD EPYC, Intel Xeon).", "search by a learned potential (OrbMol-v2) plus a model of solvation, 3 runs (11 to 24 atoms): 238 to 428 s each on 16 vCPUs (AMD EPYC).", "relaxation of the lowest candidates by B3LYP-D4 in C-PCM water, in PySCF, 2 runs (22 to 24 atoms): 381 to 435 s each on 8 vCPUs (AMD EPYC, Intel Xeon).", "vibrations by B3LYP-D4 in C-PCM water, in PySCF, 2 runs (22 to 24 atoms): 471 to 835 s each on 16 vCPUs (AMD EPYC).", "relaxation of the lowest candidates by B3LYP-D4 in C-PCM water, in PySCF, 2 runs (2 to 11 atoms): 12 to 117 s each on 4 vCPUs (AMD EPYC).", "vibrations by B3LYP-D4 in C-PCM water, in PySCF, 2 runs (2 to 11 atoms): 7 to 113 s each on 4 vCPUs (AMD EPYC).", "search by a learned potential (OrbMol-v2) plus a model of solvation (2 atoms): 11 s on 4 vCPUs (AMD EPYC).", "def2-TZVPD single points in PySCF, in four functionals in SMD water, and in ωB97M-V also in C-PCM and a vacuum, 5 runs (33 atoms): 902 to 1,102 s each on 8 vCPUs (AMD EPYC, Intel Xeon).", "def2-TZVPD single points in PySCF, in four functionals in SMD water, and in ωB97M-V also in C-PCM and a vacuum, 4 runs (2 to 24 atoms): 11 to 745 s each on 4 vCPUs (AMD EPYC, Intel Xeon)."]}